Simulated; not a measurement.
{"formula": "Ra3NpO6", "space_group": "C2/m", "property": "band gap", "method": {"name": "HSE06, without phonons or spin–orbit coupling", "program": "dft", "known_error": "We have no test on such magnets, and in our tests on four magnetic dioxides of actinides HSE06 missed the measured gap by 0.3 eV on average."}, "notes": ["Whether the gap is direct is judged in the zone of the magnetic cell, which is twice as large as the crystal's primitive cell and folds its bands.", "Spin–orbit coupling, which is left out, splits a partly filled f shell, and may change this gap markedly.", "The remaining notes are on the crystal's structure and ground state.", "Nearly all the compounds of Ra from which the hull is built are copies of like elements' compounds, so a missing competing phase is likelier than usual.", "A partly filled 5f shell has several states in r²SCAN, and a calculation can end in one that is up to 0.1 eV per atom above the lowest, with another gap and another ranking of the magnetic orders.", "The ground state's moments on neptunium are the spins alone, without the orbital moments that spin–orbit coupling brings. The real moments on neptunium, and their order, may be quite different, or they may vanish.", "r²SCAN puts the filled 5f levels of neptunium too high and the empty ones too low, so the real gap may be much wider than r²SCAN's, as it was by 1.5 to 2 eV in our tests of three dioxides.", "r²SCAN can choose the wrong magnetic order, or give one to a crystal that really has none."], "structure": {"cell": {"a": 11.095, "b": 6.419, "c": 6.614, "beta": 123.89}, "sites": [["Ra", "2a", 0, 0, 0], ["Ra", "4i", 0.2448, 0, 0.7281], ["Np", "2d", 0, 0.5, 0.5], ["O", "4i", 0.2914, 0, 0.1877], ["O", "8j", 0.0634, 0.2736, 0.3518]], "relaxed_in": "r²SCAN", "starting_structure": "a guess, made by putting other elements into another crystal's structure, with its cell estimated from like compounds, by learned potentials and a fit to DFT's volumes"}, "values": {"band_gap_eV": 4.0, "gap_type": "direct", "least_direct_gap_eV": 4.0, "band_gap_with_spin_orbit_eV": null}, "ground_state": {"method": "r²SCAN", "program": "dft", "energy_above_hull_meV_per_atom": 0, "band_gap_eV": 2.29, "band_gap_with_spin_orbit_eV": 1.93, "magnetic_order": "antiferromagnetic"}, "notes_on_the_results": {"notes": ["HSE06 with spin–orbit coupling isn't set up here for magnets. The change that the coupling makes in r²SCAN would leave a gap of 3.63 eV, but what it does to this partly filled shell there needn't hold in HSE06."]}, "run_times": {"this_property": ["HSE06 single point with band energies, 2 runs (20 atoms, 15 k-points, bands at 3 k-points, spin-polarised): 6.3 to 9.7 min each on 32 vCPUs (Intel Xeon).", "PBEsol+U single point, 2 runs (20 atoms, 9 k-points, spin-polarised): 10 to 11 s each on 4 vCPUs (AMD EPYC).", "PBEsol+U search for the lowest filling of the orbitals (20 atoms, 9 k-points, spin-polarised, light settings): 12 s on 4 vCPUs (AMD EPYC).", "Together these used 8.6 vCPU-hours."]}}